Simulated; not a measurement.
{"formula": "Mn3FeRh2As3", "space_group": "Amm2", "property": "electric field gradients and quadrupole couplings", "method": {"name": "r²SCAN", "program": "dft", "known_error": "In our tests on 74 crystals, none a known magnet or with a U, 83 quadrupole couplings lay typically 10% from the measured ones, but small ones can be far off, and in four salts with nearly degenerate d orbitals Fe's Mössbauer splittings were mostly 1.6 to 3 times too large."}, "notes": ["The gradients are for atoms at rest. Vzz is the tensor's principal value of largest size. A coupling is the size of eQVzz/h, for the isotope's tabulated quadrupole moment Q (Stone, IAEA, INDC(NDS)-0833, 2021). A site's number counts its element's sites in the structure's order.", "The gradients are those of the magnetic state, whose order, uneven filling of the orbitals or slight distortion can give a site a gradient or an asymmetry that the structure's symmetry forbids. Where it makes a site's atoms differ, the largest is given. An NQR line leaves out the hyperfine field of that order, which would split it.", "The remaining notes are on the crystal's structure and ground state.", "r²SCAN puts the magnetic metals Cr, Fe and Co too low in energy beside many of their compounds, so one that has been made can seem unstable, most of all where that element is among its competing phases.", "r²SCAN can give a metal moments that are too large, or that the real one lacks, and can choose the wrong order.", "r²SCAN's large moments on Mn made several metals' volumes over 5% too large in our tests."], "caution": "Some of these results are doubtful; see the notes after them.", "structure": {"cell": {"a": 3.683, "b": 11.231, "c": 6.446}, "sites": [["Mn", "2a", 0, 0, 0], ["Mn", "4d", 0, 0.2067, 0.4036], ["Fe", "2b", 0.5, 0, 0.3399], ["Rh", "4e", 0.5, 0.1293, 0.734], ["As", "2a", 0, 0, 0.5895], ["As", "4e", 0.5, 0.1648, 0.1115]], "relaxed_in": "r²SCAN", "starting_structure": "a calculated one, made by putting other elements into a structure from the Materials Project or the Crystallography Open Database and relaxing it with the learned potential PET-OMat"}, "values": {"sites": {"Mn1": {"Vzz_1e21_V_per_m2": 1.01, "asymmetry": 0.94, "isotope": "55Mn", "quadrupole_coupling_size_MHz": 8.08, "highest_NQR_line_MHz": 2.16}, "Mn2": {"Vzz_1e21_V_per_m2": -2.16, "asymmetry": 0.9, "isotope": "55Mn", "quadrupole_coupling_size_MHz": 17.2, "highest_NQR_line_MHz": 4.64}, "Fe": {"Vzz_1e21_V_per_m2": 3.73, "asymmetry": 0.96}, "Rh": {"Vzz_1e21_V_per_m2": 1.99, "asymmetry": 0.79}, "As1": {"Vzz_1e21_V_per_m2": 3.54, "asymmetry": 0.34, "Vzz_axis": "along b", "isotope": "75As", "quadrupole_coupling_size_MHz": 26.7, "highest_NQR_line_MHz": 13.6}, "As2": {"Vzz_1e21_V_per_m2": -5.51, "asymmetry": 0.26, "Vzz_axis": "towards a neighbouring Fe", "isotope": "75As", "quadrupole_coupling_size_MHz": 41.4, "highest_NQR_line_MHz": 20.9}}}, "ground_state": {"method": "r²SCAN", "program": "dft", "energy_above_hull_meV_per_atom": 23, "magnetic_order": "ferrimagnetic"}, "notes_on_the_results": {"notes": ["By Löwdin's projections, As1's p orbital along the axis of Vzz holds 1.31 electrons, and the two across it 1.33 each on average; As2's p orbital along the axis of Vzz holds 1.38 electrons, and the two across it 1.34 each on average. These counts move charge from anions to cations, so they compare only between sites with like neighbours, and to about 0.03 electron. In our tests an imbalance of under 0.2 electron followed the gradient poorly.", "At Mn1, Mn2, Fe and Rh, a coarser mesh of k-points may change the gradient by up to a quarter, or by 0.04 × 10²¹ V/m² where it is small.", "Where the asymmetry is near 1, Vzz's sign and axis say little."]}, "run_times": {"this_property": ["r²SCAN single point with electric field gradients, 2 runs (9 atoms, spin-polarised): 2.4 min (1,440 k-points) and 4.1 min (2,970 k-points) on 16 vCPUs (AMD EPYC).", "r²SCAN single point (9 atoms, 704 k-points, spin-polarised): 93 s on 16 vCPUs (AMD EPYC).", "Together these used 2.1 vCPU-hours."]}}